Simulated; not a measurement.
{"step": "Si• + H₂ → Si–H + H", "site": "a dangling bond on Si, backed by two Si and one O", "place": "0.7 Å into the Si from interface 2, stretched Si(001) under SiO₂", "stack": "SiO₂ on stretched Si(001)", "series": ["the step X• + H₂ → X–H + H (X is the site's own atom), at the dangling bonds in a stack of SiO₂ on stretched Si(001)", "X• + H₂ → X–H + H (X is the site's own atom), at the dangling bond that H111 leaves in a stack of SiO₂ on Si(001) (model 3), and in stacks of the same bonding, by the stack's biaxial strain"], "model": "The clean cell has 208 atoms and is 11.1 × 11.1 Å in the plane. It repeats 18 Å of Si and 12 Å of amorphous SiO₂, with no vacuum. In the plane the Si is stretched by 1.5% from r²SCAN's lattice constant (a = 5.444 Å), and the oxide with it. The film is one small, fully bonded network of about 2.1 g/cm³, which stands in for the glass. The channel's atoms with one, two and three bonds to O number 2, 5 and 2 at interface 1, and 2, 5 and 0 at interface 2. The cell has the bonds of a model of SiO₂ on Si(001). That is one of 48 networks that were annealed by switching bonds under a model of springs, with six H atoms on chosen sorts of site. The learned potential PET-MAD relaxed the lowest, and r²SCAN chose among eight for a low energy, a clean gap, a small field in the channel and a usual density. The cell was aged until 47 anneals and pushes with PET-MAD proposed nothing that r²SCAN put 0.01 eV lower. r²SCAN then relaxed its atoms and its period. A real interface has many local structures, and this is only one. The disorder of so small a cell leaves a built-in field of about 0.5 V/nm in the film, in HSE06, which shifts its levels with depth.", "method": "Plane-wave PAW DFT in our DFT code, with waves that fade out about a cutoff of 510 eV and end at 561, the one k-point (¼, ¼, ¼) and 0.01 eV of Gaussian smearing. A model of springs sketched routes for this step, with its possible partners and the sides from which they meet. A learned potential followed those, and proposed 2 routes. The meta-GGA r²SCAN took a single point at each one's top, and relaxed the ends of each, with all atoms free in a fixed lattice. It ran a climbing-image nudged elastic band of five inner images on 1 of them. The screened hybrid HSE06 then relaxed that route's ends and band again. The values in the double range-separated hybrid HISS and the long-range corrected hybrid LC-ωPBE are single points on HSE06's structures. The values in r²SCAN+rVV10 and the GGA RPBE are single points on r²SCAN's structures. The periodic images of each stage's fitted dipole are removed by this study's own model of layered dielectrics. Every functional's start, top and end were solved with a search for lower electronic states. This is one step at one site of one model, and another mechanism can be lower. The energies have no vibrations, tunnelling or temperature.", "known_errors": "Against 10 measured activation energies of H₂'s reaction with dangling bonds and of the H's loss, with zero-point terms, HSE06 was 0.35 eV off on average (16% of their size). That missed our marks, but beat predicting no change between like cases. The others' mean misses were: HISS 0.36 eV (17%), r²SCAN 0.39 eV (18%). At the Si and Ge of a channel, its barriers counted from H₂ in the gas were on average 0.33 eV too low (21%), and its energies to free an H atom 0.48 eV too high (18%). Some of the measured barriers count from H₂ dissolved in the oxide, which could move that first error by 0.1 eV (6%) either way. Those are all in Si, SiGe, SiC or SiO₂, and no other material's, passivant's or step's energy was checked. In 162 cases drawn at random, a wider search from another seed found a top over 0.1 eV lower in r²SCAN for 11, by up to 1.05 eV (65% of its barrier). In 124 cases, VASP's r²SCAN barrier on the same structures differed by 0.01 eV on average (0.9%). A site alone was relaxed once from the clean stack's structure, with no search for lower forms. ", "notes": ["In HSE06 and r²SCAN the H that is given off ends bonded to Si12, and not as a free atom.", "In HSE06, HISS and LC-ωPBE the end has spin or a change of bonds elsewhere in the stack. Its energy then depends on this thin cell, so no barrier or reaction energy uses it."], "conventions": "The reaction energy is the end's less the start's. Each is this route's own local minimum, with the reactants or the products side by side, and their lowest form can lie well under it. Atoms keep their numbers in the clean stack, but for added ones and the site's own H, which follow those, and z runs across the layers. Each near atom is given in one periodic image, so a bond may cross the cell's edge. An IAO charge is an atom's charge in our DFT code's intrinsic atomic orbitals.", "bonds_in_HSE06": {"broken": ["Si12–Si20", "H209–H210"], "formed": ["Si1–H209", "Si12–H210"]}, "barrier_eV": {"HSE06": 0.52, "HISS": 0.67, "LC-ωPBE": 0.81, "r²SCAN": 0.47, "r²SCAN+rVV10": 0.47, "RPBE": 0.4}, "reverse_barrier_eV": {"r²SCAN": 0.56, "r²SCAN+rVV10": 0.56, "RPBE": 0.46}, "reaction_energy_eV": {"r²SCAN": -0.09, "r²SCAN+rVV10": -0.09, "RPBE": -0.06}, "eV over the neutral dangling bond alone and H₂ in the gas": {"start": {"HSE06": 0.56, "HISS": 0.53, "LC-ωPBE": 0.55, "r²SCAN": 0.49, "r²SCAN+rVV10": 0.4, "RPBE": 0.82}, "top": {"HSE06": 1.08, "HISS": 1.2, "LC-ωPBE": 1.35, "r²SCAN": 0.96, "r²SCAN+rVV10": 0.87, "RPBE": 1.23}, "end": {"r²SCAN": 0.4, "r²SCAN+rVV10": 0.31, "RPBE": 0.76}}, "eV over the neutral passivated site alone and a free H atom": {"start": {"HSE06": -0.61, "HISS": -0.56, "LC-ωPBE": -0.51, "r²SCAN": -0.78, "r²SCAN+rVV10": -0.84, "RPBE": -0.58}, "top": {"HSE06": -0.09, "HISS": 0.1, "LC-ωPBE": 0.29, "r²SCAN": -0.31, "r²SCAN+rVV10": -0.37, "RPBE": -0.18}, "end": {"r²SCAN": -0.87, "r²SCAN+rVV10": -0.93, "RPBE": -0.64}}, "reaction_energy_between_the_separated_parts_eV": {"HSE06": 1.17, "HISS": 1.09, "LC-ωPBE": 1.06, "r²SCAN": 1.27, "r²SCAN+rVV10": 1.24, "RPBE": 1.41}, "agreement_of_the_functionals": {"spread_of_the_barrier": "0.41 eV, or 79% of HSE06's barrier", "all_give_the_reaction_energy_one_sign": true}, "paths": {"HSE06": {"distance_along_it_angstrom": [0.0, 0.5, 1.08, 1.54, 2.07, 2.61, 3.18], "uncorrected_energy_eV": [0.0, 0.04, 0.23, 0.52, 0.12, -0.02, -0.06], "lengths_angstrom": {"Si1–H209": [2.52, 2.3, 2.02, 1.65, 1.47, 1.47, 1.46], "Si12–Si20": [2.4, 2.41, 2.42, 2.54, 2.69, 2.84, 3.14], "Si12–H210": [2.46, 2.44, 2.28, 1.93, 1.57, 1.54, 1.52], "H209–H210": [0.75, 0.76, 0.79, 1.09, 1.79, 2.18, 2.32]}}, "r²SCAN": {"distance_along_it_angstrom": [0.0, 0.51, 1.1, 1.56, 2.06, 2.64, 3.2], "uncorrected_energy_eV": [0.0, 0.04, 0.21, 0.47, 0.11, -0.06, -0.09], "lengths_angstrom": {"Si1–H209": [2.55, 2.32, 2.03, 1.67, 1.48, 1.47, 1.47], "Si12–Si20": [2.41, 2.41, 2.43, 2.56, 2.71, 2.81, 3.03], "Si12–H210": [2.52, 2.48, 2.29, 1.92, 1.57, 1.55, 1.53], "H209–H210": [0.75, 0.76, 0.79, 1.08, 1.73, 2.19, 2.37]}}}, "hydrogen's_vibrations_in_r²SCAN": {"moving_atoms_with_all_others_held": ["H209", "H210"], "harmonic_modes_per_cm": {"start": [301, 375, 442, 490, 688, 4229], "top": ["1147i", 658, 675, 827, 966, 1306], "end": [580, 641, 674, 780, 1944, 2302], "H₂ in the gas": [4437]}, "zero_point_energy_to_add_eV": {"barrier": {"H": -0.13, "D": -0.092}, "top_over_H₂_in_the_gas": {"H": 0.0, "D": 0.0}, "reverse_barrier": {"H": -0.154, "D": -0.109}, "reaction_energy": {"H": 0.025, "D": 0.017}}}, "rates": {"about": "Estimates as (kT/h) exp(−barrier/kT), with any zero-point term above, and with no entropy or tunnelling. They are for atoms that already lie as at that end, so the supply of a reactant isn't in them. A barrier under 0.15 eV has none, nor has a path with no top between its ends, or an end that is held or that lies over a dip. The isotope ratio is from the harmonic partition functions of the modes above. An error of 0.1 eV is a factor of 18 at 125 °C, and of 6 at 400 °C.", "forward at 125 °C": {"log10_per_second": {"HSE06": 8.0, "HISS": 6.1, "LC-ωPBE": 4.3, "r²SCAN": 8.6, "r²SCAN+rVV10": 8.6, "RPBE": 9.5}, "spread_in_decades": 5.2, "rate_over_that_with_D_for_every_moving_H": 4.7}, "forward at 400 °C": {"log10_per_second": {"HSE06": 10.2, "HISS": 9.1, "LC-ωPBE": 8.1, "r²SCAN": 10.6, "r²SCAN+rVV10": 10.6, "RPBE": 11.1}, "spread_in_decades": 3.0, "rate_over_that_with_D_for_every_moving_H": 2.9}, "reverse at 125 °C": {"log10_per_second": {"r²SCAN": 7.8, "r²SCAN+rVV10": 7.8, "RPBE": 9.0}, "spread_in_decades": 1.2, "rate_over_that_with_D_for_every_moving_H": 4.0}, "reverse at 400 °C": {"log10_per_second": {"r²SCAN": 10.1, "r²SCAN+rVV10": 10.1, "RPBE": 10.9}, "spread_in_decades": 0.8, "rate_over_that_with_D_for_every_moving_H": 2.3}}, "electrons_in_HSE06": {"gap of Si, eV": 0.88, "start": {"iao_charges": {"H209": 0.03, "H210": -0.03, "Si1": 0.54}, "hirshfeld_spins": {"Si1": 0.51}, "localised orbitals over the valence edge of Si": [{"eV": 0.04, "spin": "up", "filling": 1.0, "largest_shares": {"Si1": 0.37, "Si9": 0.07, "Si10": 0.07, "O154": 0.06}}]}, "top": {"iao_charges": {"H209": -0.07, "H210": -0.04, "Si1": 0.68}, "hirshfeld_spins": {"H210": 0.18, "Si1": 0.17, "Si20": 0.1, "Si12": 0.07}, "localised orbitals over the valence edge of Si": [{"eV": 0.03, "spin": "up", "filling": 1.0, "largest_shares": {"H210": 0.15, "Si20": 0.1, "Si1": 0.09, "H209": 0.08}}, {"eV": 1.05, "spin": "down", "filling": 0.0, "largest_shares": {"H210": 0.16, "Si1": 0.08, "Si20": 0.08, "H209": 0.07}}]}, "end": {"iao_charges": {"H209": -0.11, "H210": -0.09, "Si1": 0.7}, "hirshfeld_spins": {"Si20": 0.42, "Si12": 0.07}}}, "ends_in_HSE06": {"start": [{"atom": "H209", "bonds_angstrom": {"H210": 0.749}}, {"atom": "H210", "bonds_angstrom": {"H209": 0.749}}, {"atom": "Si1", "bonds_angstrom": {"O154": 1.635, "Si10": 2.336, "Si9": 2.352}, "bond_angles_degrees": [108.7, 112.5, 116.1]}], "end": [{"atom": "H209", "bonds_angstrom": {"Si1": 1.464}}, {"atom": "H210", "bonds_angstrom": {"Si12": 1.516}}, {"atom": "Si1", "bonds_angstrom": {"H209": 1.464, "O154": 1.64, "Si9": 2.356, "Si10": 2.359}, "bond_angles_degrees": [105.3, 105.7, 106.4, 110.1, 114.6, 115.0]}]}, "near_atoms_in_HSE06_angstrom": {"start": {"H210": [-0.23, 0.41, -0.62], "H209": [-0.39, -0.33, -0.66], "Si12": [0.85, 1.53, 1.29], "Si2": [2.42, 0.17, 0.1], "O187": [1.88, -1.02, -0.91], "Si1": [-0.62, -2.7, 0.18], "Si17": [-0.53, 0.16, 2.7], "O156": [-2.74, 0.39, -1.03], "Si9": [-1.98, -1.33, 1.52], "O207": [-1.08, 0.77, -3.04], "Si139": [-2.1, 1.49, -2.02], "O160": [-1.25, 2.63, -1.25], "Si3": [-0.37, 3.21, 0.04], "O178": [0.48, -1.39, -3.12], "Si133": [1.98, -1.28, -2.51], "Si6": [-3.57, -0.17, 0.24], "O175": [3.25, 1.24, -0.85], "O154": [-1.4, -3.65, -0.9], "Si142": [-0.58, -0.48, -3.92], "Si10": [0.83, -4.02, 1.44], "Si20": [2.26, 2.89, 2.67], "O202": [2.73, -2.69, -2.8], "Si129": [-2.35, -4.21, -2.07]}, "top, those over 0.1 Å from the start": {"H210": [0.0, 0.0, 0.0], "H209": [-0.15, -1.06, -0.24], "Si12": [0.74, 1.37, 1.14], "O187": [2.0, -1.08, -0.98], "Si1": [-0.69, -2.55, 0.22], "O156": [-2.62, 0.37, -0.93], "Si9": [-2.1, -1.35, 1.63], "O207": [-0.99, 0.7, -2.93], "O178": [0.56, -1.43, -3.18], "Si133": [2.06, -1.32, -2.57], "O154": [-1.31, -3.44, -0.99], "Si20": [2.2, 2.85, 2.6], "O202": [2.82, -2.72, -2.88]}, "end, those over 0.1 Å from the start": {"H210": [-0.3, 0.42, -0.15], "H209": [-0.12, -1.79, -0.83], "Si12": [0.49, 1.21, 0.88], "O187": [2.0, -1.07, -0.99], "Si1": [-0.73, -2.7, 0.13], "O207": [-0.98, 0.7, -2.91], "O160": [-1.29, 2.75, -1.33], "O178": [0.59, -1.42, -3.22], "Si133": [2.08, -1.31, -2.58], "O154": [-1.58, -3.8, -0.74], "Si20": [2.32, 2.98, 2.72], "O202": [2.82, -2.72, -2.88]}}, "other_routes_in_r²SCAN": ["Its end relaxed to quite another structure."], "run_times": ["r²SCAN relaxation in our DFT code (208 atoms): 33 s on 16 vCPUs (AMD EPYC).", "r²SCAN single point with a search for lower states in our DFT code, 5 runs (207 to 209 atoms): 78 to 338 s each on 16 vCPUs (AMD EPYC, AMD EPYC 9755, Intel Xeon).", "sketches of the reaction's routes from a model of springs: 3 s on 2 vCPUs (AMD EPYC).", "searches for saddles and their ends with a learned potential, and not DFT (209 atoms): 16 s on one shared H100.", "r²SCAN single point in our DFT code, 2 runs (209 atoms): 77 to 115 s each on 16 vCPUs (AMD EPYC 9755, Intel Xeon 6975P-C).", "r²SCAN relaxation of a reaction's end in our DFT code, 5 runs (207 to 209 atoms): 90 to 250 s each on 16 vCPUs (AMD EPYC, AMD EPYC 9755, Intel Xeon).", "r²SCAN elastic band in our DFT code (209 atoms): 2,367 s on 16 vCPUs (Intel Xeon).", "HSE06 relaxation in our DFT code (208 atoms): 215 s on 16 vCPUs (AMD EPYC).", "HSE06 single point with a search for lower states in our DFT code (208 atoms): 25 s on one H200.", "HSE06 relaxation of a reaction's end in our DFT code, 2 runs (209 atoms): 479 to 739 s each on 16 vCPUs (AMD EPYC, Intel Xeon).", "HSE06 elastic band in our DFT code (209 atoms): 5,534 s on 32 vCPUs (Intel Xeon).", "HSE06 single point with a search for lower states in our DFT code, 4 runs (207 to 209 atoms): 27 to 40 s each on one H100.", "HSE06 relaxation of a reaction's end in our DFT code (207 atoms): 24 s on one H100.", "HISS single point with a search for lower states in our DFT code, 4 runs (207 to 209 atoms): 50 to 79 s each on one H100.", "HISS single point with a search for lower states in our DFT code (208 atoms): 53 s on one H200.", "RPBE single point with a search for lower states in our DFT code, 5 runs (207 to 209 atoms): 68 to 249 s each on 16 vCPUs (AMD EPYC, Intel Xeon).", "r²SCAN+rVV10 single point with a search for lower states in our DFT code, 5 runs (207 to 209 atoms): 93 to 360 s each on 16 vCPUs (AMD EPYC, Intel Xeon).", "LC-ωPBE single point with a search for lower states in our DFT code, 5 runs (207 to 209 atoms): 59 to 80 s each on one H100.", "r²SCAN displacements of hydrogen in our DFT code, 3 runs (209 atoms): 380 to 913 s each on 16 vCPUs (AMD EPYC, Intel Xeon)."]}